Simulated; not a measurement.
{"formula": "CrNi5Pd2", "space_group": "I4/mmm", "property": "orbital make-up of the electronic states", "method": {"name": "r²SCAN, with Löwdin's projections of the states", "program": "our DFT code", "known_error": "In our tests on 61 crystals, our DFT code and VASP agreed within 0.05 eV on a centre and 1 point on a share nine times in ten, but another choice of orbitals often changes a share by 10 to 60% of itself, and typically moves a centre by 0.1 eV, or by 0.3 for an early metal's d and 0.7 for a metal's p."}, "notes": ["Our DFT code projects the states on free atoms' orbitals, made orthogonal by Löwdin's method, and our own script averages over energy, so counts and shares are approximate.", "A shell's centre is the mean energy of the middle 80% of its filled states, over all its element's atoms, and its marks are the means around their 10% and 90% points. Its count includes its share of the bonds, so a formally empty shell has one too.", "Energies are from the Fermi level, and states are counted down to −12 eV, or −17 for Cr 3d. A shell may have gaps between its marks, so its centre is a mean and needn't be a level. Weight in a distant band can pull a mark far out, and the centre too.", "Densities of states are of both spins, and are converged to about 5%, except beside narrow peaks and in dips. Those at the Fermi level are averaged over about 0.1 eV, so beside a steep edge they take in its tail.", "The rest of the states lies in shells that aren't named, such as most elements' outer s, or in no orbital, as between the atoms. Most metals' empty p shells aren't projected on, so their neighbours' counts and shares take in part of that weight.", "The remaining notes are on the crystal's structure and ground state.", "r²SCAN puts the magnetic metals Cr, Fe and Co too low in energy beside many of their compounds, so one that has been made can seem unstable, most of all where that element is among its competing phases.", "r²SCAN can give a metal moments that are too large, or that the real one lacks, and can choose the wrong order."], "caution": "The crystal's structure or ground state is in some doubt; see the notes after the results.", "values": {"filled_shells": {"Cr 3d": {"electrons_per_atom": 5.1, "centre_eV": -2.08, "lower_mark_eV": -4.4, "upper_mark_eV": -0.3}, "Ni 3d": {"electrons_per_atom": 8.8, "centre_eV": -2.0, "lower_mark_eV": -3.9, "upper_mark_eV": -0.6}, "Pd 4d": {"electrons_per_atom": 9.3, "centre_eV": -3.23, "lower_mark_eV": -5.3, "upper_mark_eV": -0.8}}, "states_at_the_fermi_level_per_eV_per_atom": 1.02, "mean_states_per_eV_per_atom_in_ranges_from_the_fermi_level": {"−1.5 to 0 eV": 1.96, "−0.3 to 0 eV": 1.31, "0 to 0.3 eV": 1.01, "0 to 1.5 eV": 0.61}, "shares_at_the_fermi_level_percent": {"Ni 3d": 59, "Cr 3d": 17, "Pd 4d": 14, "the rest": 10}, "states_at_the_fermi_level_per_eV_per_atom_of_its_element": {"Cr 3d": 1.42, "Ni 3d": 0.96, "Pd 4d": 0.57}}, "structure": {"cell": {"a": 3.65, "c": 14.362}, "sites": [["Cr", "2a", 0, 0, 0], ["Ni", "2b", 0, 0, 0.5], ["Ni", "8g", 0, 0.5, 0.1173], ["Pd", "4e", 0, 0, 0.2525]], "relaxed_in": "r²SCAN", "starting_structure": "a calculated one from the Alexandria database"}, "ground_state": {"method": "r²SCAN", "program": "our DFT code", "energy_above_hull_meV_per_atom": 114, "magnetic_order": "ferromagnetic", "kind_of_order_is_decided_in_this_method": false}, "notes_on_the_results": {"notes": ["Within 1.5 eV of the Fermi level the density of states, per eV and atom and averaged over about 0.1 eV, is highest (2.61) at −1.05 eV. Within 1.5 eV of the Fermi level it is lowest (0.31) at +0.65 eV.", "The remaining notes are on the crystal's structure and ground state.", "The magnetic order is undecided, since the lowest states are too close to rank with confidence."]}, "run_times": {"this_property": ["Our DFT code, r²SCAN single point with density of states (8 atoms, 10×10×10 k-mesh, 19×19×19 k-mesh for the density of states, spin-polarised): 65 s on 16 vCPUs (AMD EPYC)."]}}